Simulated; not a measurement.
{"formula": "Pd8Si2S", "space_group": "C2/m", "property": "electric field gradients and quadrupole couplings", "method": {"name": "r²SCAN", "program": "dft", "known_error": "In our tests on 74 crystals, 83 quadrupole couplings of various elements lay typically 10% from the measured ones, and within 25% four times in five, though small ones can be far off."}, "notes": ["The gradients are for atoms at rest. Vzz is the tensor's principal value of largest size. A coupling is the size of eQVzz/h, for the isotope's tabulated quadrupole moment Q (Stone, IAEA, INDC(NDS)-0833, 2021). A site's number counts its element's sites in the structure's order."], "caution": "Some of these results are doubtful; see the notes after them.", "values": {"sites": {"Pd1": {"Vzz_1e21_V_per_m2": null}, "Pd2": {"Vzz_1e21_V_per_m2": null}, "Pd3": {"Vzz_1e21_V_per_m2": null}, "Pd4": {"Vzz_1e21_V_per_m2": null}, "Si": {"Vzz_1e21_V_per_m2": -0.81, "asymmetry": 0.99}, "S": {"Vzz_1e21_V_per_m2": 1.15, "asymmetry": 0.25, "Vzz_axis": "at 53° to its shortest bond (to Pd)", "isotope": "33S", "quadrupole_coupling_size_MHz": 1.93, "highest_NQR_line_MHz": 0.975}}}, "structure": {"cell": {"a": 14.679, "b": 3.942, "c": 5.823, "beta": 107.39}, "sites": [["Pd", "4i", 0.0923, 0, 0.4629], ["Pd", "4i", 0.1717, 0, 0.9696], ["Pd", "4i", 0.2932, 0, 0.6794], ["Pd", "4i", 0.4668, 0, 0.2211], ["Si", "4i", 0.3184, 0, 0.3013], ["S", "2a", 0, 0, 0]], "relaxed_in": "r²SCAN", "starting_structure": "a calculated one from the Alexandria database"}, "ground_state": {"method": "r²SCAN", "program": "dft", "energy_above_hull_meV_per_atom": 53, "magnetic_order": "none"}, "notes_on_the_results": {"notes": ["In 10²¹ V/m², Vzz comes out as −3.05 (asymmetry 0.72) at Pd1, +1.51 (asymmetry 0.98) at Pd2, +1.45 (asymmetry 0.05) at Pd3 and +7.95 (asymmetry 0.38) at Pd4. That isn't given as a value, since it's what is left of large parts that cancel, on which our codes have disagreed.", "At S, a coarser mesh of k-points changes the gradient by 9%.", "By Löwdin's projections, S's p orbital along the axis of Vzz holds 1.46 electrons, and the two across it 1.49 each on average. These counts move charge from anions to cations, so they compare only between sites with like neighbours, and to about 0.03 electron. In our tests an imbalance of under 0.2 electron followed the gradient poorly.", "At Si, a coarser mesh of k-points may change the gradient by up to a quarter, or by 0.04 × 10²¹ V/m² where it is small.", "Where the asymmetry is near 1, Vzz's sign and axis say little."]}, "run_times": {"this_property": ["r²SCAN single point with electric field gradients, 2 runs (11 atoms): 14 s (588 k-points) and 22 s (1,296 k-points) on 16 vCPUs (AMD EPYC).", "r²SCAN single point (11 atoms, 588 k-points): 14 s on 16 vCPUs (AMD EPYC).", "Together these used 13 vCPU-minutes."]}}